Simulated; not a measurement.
{"property": "capture of carriers at a defect's level", "host": "germanium", "formula": "Ge", "space_group": "Fd-3m", "defect": "Sn on a site of Ge next to an interstitial H", "symbol": "Sn_Ge–H_i", "level": "(+1/0)", "method": "Every value is calculated by DFT, and not measured, in our plane-wave PAW DFT code. Each is under its method's name: the screened hybrid HSE06; DD-r²SCAN, which is r²SCAN with a share of 1/ε∞ = 0.065 of unscreened exact exchange; the middle-range hybrid HISS; or plain r²SCAN, whose gap is too narrow. The cell has 216 sites, on the measured lattice (at 298 K, doi:10.1107/S0021889875010965), with a shifted 2×2×2 k-mesh and smooth cutoffs centred on 480 eV (HSE06 and HISS) and 510 eV (DD-r²SCAN and r²SCAN). The defect's runs and the band edges take large frozen cores for Ge. Each charge's start came from a search of many sites, shapes and spins in r²SCAN and HSE06, on an earlier build. HSE06 relaxed those starts. To find two states that a downhill path joins, one charge's structure is then given the other charge and relaxed. Each method relaxed both states at those spins, and followed each along the line through the minima, with closed shells kept unpolarised. Lower electronic states were searched for at both minima's structures, and not at the other points. The points take a looser SCF tolerance than the default, which moved a test's energy by under 0.2 meV. Where the carrier leaves its orbital on the defect, the difference of the two curves is extended as a straight line. Levels have Kumagai and Oba's correction (Phys. Rev. B 89, 195205), and count from that method's own band edges. Cross-sections follow Alkauskas, Yan and Van de Walle (Phys. Rev. B 90, 075202), on each method's anharmonic curves. All take HSE06's electron–phonon coupling with the bands within 26 meV of the edge, uncorrected for the cell's charge, and a point charge's Sommerfeld factor at HSE06's harmonic mean mass. That analysis is by our own code. There is no spin–orbit coupling, dispersion term, vibrational entropy or narrowing of the gap by vibrations.", "lab_check": {"result": "This kind missed most of the marks that were set before it was compared with measurements. Only its levels passed. The figures are HSE06's, mostly for Si, Ge and GaN, and no gate oxide or silicon nitride was checked.", "levels": "Passed in HSE06 and DD-r²SCAN, and missed in the other two. 55 of 57 were found, and missed by 0.13 eV on average (10% of the gap), and by up to 0.67. DD-r²SCAN's missed by 0.13, HISS's by 0.18 and r²SCAN's by 0.28. Differences within a host missed by 0.14 eV, which is 90% of their mean size, though those over 0.2 eV had the right sign in 93% of pairs. The only three in oxides (Ga₂O₃ and ZnO) were all about 0.4 eV too shallow (34 to 71% of their depth). HSE06's gaps of GaN and AlN are 8% too narrow, and the other hybrids' 5 to 16% too wide. Oxides' gaps may be further off.", "relaxation_energies": "Missed. 20 were too large by 0.17 eV on average (53% of the measured mean), as an offset and not a factor, and the other hybrids' were larger still. In GaN about 0.07 eV of that comes from how the measured ones are defined. Changes within a host were good to 28%, and those over 0.1 eV had the right sign in 96% of pairs. Ten phonon energies were 37% too low, largely as they leave out the ions beyond the cell.", "light": "Missed. All 16 energies were too low, by 0.45 eV on average (17%; DD-r²SCAN's missed by 12% and HISS's by 11%) and by up to 1.3 in ZnO, though changes over 0.2 eV within a host all had the right sign. Ten widths in GaN were within 11% on average, but their order was unreliable.", "cross_sections": "Missed badly. 30 of 44 got a value. The 16 that release under three times their relaxation energy were off by a median factor of 10, and by up to 10⁵. The other 14 were off by a median factor of about 6,000, and by up to 10¹⁰ or more, nearly all too low, as were all 7 at attractive centres.", "barriers": "Missed. The cross-sections' own had a value for only 11, which missed by 0.02 eV on average, or as much as their size. Of the 16 classical barriers on the curves, 8 were under 0.1 eV, and the rest were 0.12 to 2.3 eV. So a high barrier or a small cross-section here doesn't show that the real capture is slow."}, "known_error": "A random sample, of 69 levels of 25 defects, was repeated in HSE06 in a cell about twice as large, at one k-point. In gaps over 2 eV the levels moved by 0.3% of the gap on average, the relaxation energies by 1.5% of their mean and the barriers by 5% of theirs. In narrower gaps those were 1.3%, 7% and 27%, the last mostly in a few cases. Cross-sections typically moved under twofold, but at worst by over 10⁵ (in Ge). By the later, fuller set of those repeats, about one in nine distances between the minima, and one in seven Huang–Rhys factors, moved by 10% or more. Searching 26 crossings in all coordinates changed their barriers by about 20% of their mean, and lowered 5 by over 0.1 eV. In a small cell, VASP's HSE06 repeated 172 sums of the two relaxation energies to 0.3% of their mean in the wider gaps, and to 0.5% in the narrower. In one more it ended in another electronic state, and was 55% higher. A barrier that rests on an extended curve is rough. Searching 61 defects again, with three times the random moves, found a lower state at 7 of their 183 stable charges (4%).", "definitions": "Q is the mass-weighted distance along the straight line from the higher charge's minimum (x = 0) to the lower's (x = 1). A charge's relaxation energy is its energy at the other's structure above its own minimum. Its phonon energy is from the cell's curvature along Q about that minimum, and its Huang–Rhys factor counts the phonons in its relaxation. A barrier on the curves is the least classical energy at which the two states meet, with the carrier at its band's edge. Tunnelling or a crossing off the line can make a real activation energy far lower, and a repulsive centre's field adds to it. Marcus's is (released − λ)²/4λ, for the mean relaxation energy λ, where the two are within twofold. A capture is inverted if it releases more than the final charge's relaxation energy. Light's energies are vertical ones, between the level and that band's edge. They're given where they lie in the gap and both charges keep the carrier on the defect, and don't show that it glows. A width is at half height, for a Gaussian. It takes one vibration along the line for all those in the cell, and so is narrower than they would give wherever soft and stiff ones both take part. A cross-section is for direct capture by many phonons alone, into one final structure, and is the coefficient over √(3kT/m), with the density-of-states mass. It leaves out capture through excited or hydrogen-like states, other vibrations, Auger capture and light, so a real one can be far larger. The carrier is taken to be in its band, though many oxides trap holes by themselves. A host's atom between the sites, with an empty site beside it, has sometimes just swung aside by about 1 Å, with its bonds whole. A small v is a vacancy.", "notes_with_values_in_HSE06_unless_they_name_another_method": ["Some of these results are doubtful; see the notes after them."], "band_gap_eV": {"HSE06": 0.79, "DD-r²SCAN": 0.7, "HISS": 1.06, "r²SCAN": 0.45}, "level_above_valence_band_eV": {"HSE06": 0.72, "HISS": 0.92}, "distance_between_the_minima_u½Å": {"HSE06": 0.89, "HISS": 1.39}, "longest_move_of_an_atom_Å": {"HSE06": 0.13, "HISS": 0.09}, "states": [{"charge": 1, "net_spin_μB": 0, "structure_in_HSE06": "One H lies between the sites, with 2 Ge at 1.65 Å. One Sn lies on a 4-fold site of Ge, with 4 Ge at 2.57 to 2.58 Å. Those two atoms are 3.39 Å apart. Of the host's other atoms, these have drawn apart: Ge–Ge from 2.45 to 3.28 Å.", "relaxation_energy_eV": {"HSE06": 0.02, "HISS": 0.06}, "phonon_energy_meV": {"HSE06": 14, "HISS": 16}, "Huang_Rhys_factor": {"HSE06": 1.4, "HISS": 3.8}}, {"charge": 0, "net_spin_μB": 1, "structure_in_HSE06": "One H lies between the sites, with 2 Ge at 1.65 to 1.67 Å. One Sn lies on a 4-fold site of Ge, with 4 Ge at 2.56 to 2.58 Å and 1 H at 3.28 Å. Those two atoms are 3.28 Å apart. Of the host's other atoms, these have drawn apart: Ge–Ge from 2.45 to 3.33 Å.", "relaxation_is_a_rough_one_from_an_extended_curve_in": "HSE06 and HISS", "relaxation_energy_eV": {"HSE06": 0.01, "HISS": 0.05}, "phonon_energy_meV": {"HSE06": 12, "HISS": 16}, "Huang_Rhys_factor": {"HSE06": 1.1, "HISS": 3.4}}], "electron_capture": {"reaction": "Sn_Ge–H_i(+1) + e⁻ → Sn_Ge–H_i(0)", "centre": "attractive", "energy_released_eV": {"HSE06": 0.08, "HISS": 0.14}, "barrier_rests_on_an_extended_curve_in": "HSE06 and HISS", "barrier_on_the_curves_eV": {"HSE06": 0.09, "HISS": 0.04}, "Marcus's_barrier_eV": {"HSE06": 0.05, "HISS": 0.03}, "absorbed_light_that_frees_the_carrier_eV": {"HSE06": 0.1, "HISS": 0.2}, "no_cross_section": "No usable electron–phonon coupling was obtained."}, "hole_capture": {"reaction": "Sn_Ge–H_i(0) + h⁺ → Sn_Ge–H_i(+1)", "centre": "neutral", "energy_released_eV": {"HSE06": 0.72, "HISS": 0.92}, "barrier_rests_on_an_extended_curve_in": "HSE06", "barrier_on_the_curves_eV": {"HSE06": "over 2.5", "HISS": "over 2.5"}, "Marcus's_barrier_eV": {"HSE06": "over 2.5", "HISS": "over 2.5"}, "emitted_light_eV": {"HSE06": 0.69, "HISS": 0.86}, "its_width_at_0_K_eV": {"HSE06": 0.05, "HISS": 0.08}, "no_cross_section": "No usable electron–phonon coupling was obtained."}, "agreement_between_methods": {"the_level_lies": {"in the gap's upper half": "HSE06 and HISS"}, "the_lower_barrier_on_the_curves_is": {"the electron's": "HSE06 and HISS"}, "the_electron's_capture_is": {"inverted": "HSE06 and HISS"}, "the_hole's_capture_is": {"inverted": "HSE06 and HISS"}, "range_of_λ_among_the_hybrids_as_percent_of_its_mean": 111}, "atoms_in_HSE06": {"orbital_that_takes_the_carrier": "By Löwdin's projections at x = 0.5 and one k-point, which can make like atoms differ, it has 15% on Ge2 (mostly p) and 14% on Ge1 (mostly p), and 31% on the half of the atoms that is furthest from the defect.", "bonds_and_near_distances_that_change_most_Å_from_+1_to_0": ["Ge2–H1 1.653 → 1.674", "Ge2–Ge6 2.436 → 2.421", "Ge9–Ge2 2.436 → 2.421", "Ge2–Ge10 2.436 → 2.421", "Ge10–Ge12 2.450 → 2.435", "Ge11–Ge9 2.450 → 2.435"], "columns": "atom | place at x = 0, in Å from the defect's middle | move to x = 1, in Å | moments at x = 0 and 1, in μB", "nearest_atoms": ["Sn1 | 0.48 1.15 1.15 | -0.03 0.00 0.00 | 0.00 0.01", "H1 | -0.48 -1.15 -1.15 | 0.11 0.05 0.05 | 0.00 0.02", "Ge1 | -1.32 -0.15 -0.15 | -0.01 0.00 0.00 | 0.00 0.12", "Ge2 | 0.67 -1.99 -1.99 | 0.03 -0.02 -0.02 | 0.00 0.14", "Ge3 | 1.93 2.60 -0.42 | -0.01 -0.01 0.01 | 0.00 0.00", "Ge4 | 1.93 -0.42 2.60 | -0.01 0.01 -0.01 | 0.00 0.00", "Ge5 | -1.08 2.60 2.60 | 0.00 0.01 0.01 | 0.00 0.01", "Ge6 | -1.01 -3.24 -3.24 | 0.01 0.01 0.01 | 0.00 0.01", "Ge7 | -2.51 1.17 -1.79 | -0.01 0.00 0.01 | 0.00 0.01", "Ge8 | -2.51 -1.79 1.17 | -0.01 0.01 0.00 | 0.00 0.01", "Ge9 | 1.90 -0.28 -3.21 | 0.01 -0.02 -0.01 | 0.00 0.01", "Ge10 | 1.90 -3.21 -0.28 | 0.01 -0.01 -0.02 | 0.00 0.01", "Ge11 | 3.29 -1.75 -4.60 | 0.01 0.00 -0.01 | 0.00 0.01", "Ge12 | 3.29 -4.60 -1.75 | 0.01 -0.01 0.00 | 0.00 0.01"]}, "curves_in_HSE06": {"columns": "x | Q in u½Å | the cell's energy in eV above its own minimum, of Sn_Ge–H_i(+1) | of Sn_Ge–H_i(0). Brackets mark a point that the curve leaves out, as one charge's electrons are changing their state there or before it, and a dash one that wasn't obtained.", "points": ["-8.90 | -7.95 | 1.927 | (1.944)", "-6.67 | -5.96 | 1.010 | (1.051)", "-4.45 | -3.97 | 0.399 | (0.444)", "-2.22 | -1.99 | 0.091 | (0.130)", "0.00 | 0.00 | 0.000 | (0.013)", "0.25 | 0.22 | 0.001 | 0.007", "0.50 | 0.45 | 0.005 | 0.003", "0.75 | 0.67 | 0.011 | 0.001", "1.00 | 0.89 | 0.020 | 0.000", "3.22 | 2.88 | 0.254 | 0.115", "5.45 | 4.87 | 0.857 | 0.605", "7.42 | 6.63 | 1.742 | 1.393", "9.56 | 8.54 | (3.020) | 2.553"]}, "repeats": {"HSE06_in_64_sites_at_one_k_point": "A carrier spread over the cell."}, "host_crystal": {"primitive_cell_Å": ["0.0000 2.8289 -2.8289", "-2.8285 -2.8288 0.0000", "0.0000 2.8289 2.8289"], "supercell_matrix": [[3, 6, 3], [3, 0, 3], [3, 0, -3]], "nearest_image_Å": 17, "means_over_directions_in_HSE06": {"optical_permittivity": 15.36, "static_permittivity": 15.4}, "masses_of_one_band_and_valley_in_HSE06": {"electron": {"density_of_states": 0.21, "harmonic_mean": 0.12}, "hole": {"density_of_states": 0.39, "harmonic_mean": 0.077}}}, "notes_on_the_results": {"notes_with_values_in_HSE06_unless_they_name_another_method": ["This Sn_Ge–H_i(0) lies 0.18 eV above the lowest that was found at that charge, and so is metastable. The level between the two charges' lowest states is at 0.54 eV from the valence band's edge.", "Sn_Ge–H_i(0) is never the lowest charge (a negative U), by at least 0.15 eV: +1 and -1 are equal at 0.38 eV from the valence band's edge.", "In the search for starts this pair at +1 lay above its separated parts at every Fermi level, so there it isn't bound, and would last only while they can't move.", "In HSE06 part of the carrier's orbital lies far from the defect's middle, so its values may depend on the cell's size.", "In DD-r²SCAN and r²SCAN a carrier spread over the cell on relaxing, so there are no values."]}, "run_times": ["HSE06 relaxation and search for lower electronic states in our DFT code, 4 runs (217 atoms): 46 to 78 s each on one H200.", "HSE06 in our DFT code: both charges' relaxations, the points of both curves, and the searches for lower electronic states, 2 runs (65 to 217 atoms): 108 to 596 s each on one H200.", "HSE06 relaxation of the perfect supercell, and band edges in the primitive cell, in our DFT code, 2 runs (64 to 216 atoms): 15 to 23 s each on one H200.", "HSE06 electron–phonon couplings with the band edges in our DFT code (217 atoms): 491 s on one H200.", "DD-r²SCAN in our DFT code: both charges' relaxations, the points of both curves, and the searches for lower electronic states (217 atoms): 783 s on one H200.", "DD-r²SCAN relaxation of the perfect supercell, and band edges in the primitive cell, in our DFT code (216 atoms): 24 s on one H200.", "HISS in our DFT code: both charges' relaxations, the points of both curves, and the searches for lower electronic states (217 atoms): 550 s on one H200.", "HISS relaxation of the perfect supercell, and band edges in the primitive cell, in our DFT code (216 atoms): 38 s on one H200.", "r²SCAN in our DFT code: both charges' relaxations, the points of both curves, and the searches for lower electronic states (217 atoms): 2,829 s on 32 vCPUs (AMD EPYC).", "r²SCAN relaxation of the perfect supercell, and band edges in the primitive cell, in our DFT code (216 atoms): 76 s on 32 vCPUs (AMD EPYC)."]}